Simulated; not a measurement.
{"formula": "CdF2", "space_group": "Fm-3m", "property": "relaxed structure and ground state", "method": {"name": "MS2", "program": "VASP 6.6.1", "in_general": "The crystal is relaxed with density functional theory in VASP, a plane-wave PAW code, using MS2, a meta-GGA functional, with spin. DFT starts from a learned potential's guess (PET-MAD or PET-OMat) where that lies near the starting structure, and from the starting structure too where the guess goes far. A few collinear magnetic orders are tried wherever a moment survives, and the relaxation keeps the starting symmetry unless such an order lowers it. All this is at 0 K, for perfectly ordered crystals, without zero-point energy, spin–orbit coupling, a Hubbard U or long-range dispersion forces. VASP gives the energies, forces and stresses, and our own optimiser moves the atoms and the cell, with the stress corrected for the finite cutoff. In our tests, runs on one structure settled in states up to 0.17 eV per atom apart, and volumes were up to 8% too small."}, "structure": {"cell": {"a": 5.392}, "sites": [["Cd", "4a", 0, 0, 0], ["F", "8c", 0.25, 0.25, 0.25]], "relaxed_in": "MS2", "starting_structure": "a measured one from the Crystallography Open Database", "before_relaxation": {"space_group": "Fm-3m", "cell": {"a": 5.388}, "sites": [["Cd", "4a", 0, 0, 0], ["F", "8c", 0.25, 0.25, 0.25]]}}, "values": {"volume_Å3_per_atom": 13.07, "density_g_per_cm3": 6.37, "formation_energy_eV_per_atom": -2.14, "band_gap_eV": 3.32, "least_direct_gap_eV": 3.79, "magnetic_order": "none"}, "measured": ["Measured at an unlisted temperature: a = 5.388 Å (Wyckoff, Crystal Structures, volume 1, 1963; COD 9009006). The relaxed volume is 0.2% larger."], "notes_on_the_results": {"notes": ["Relaxed CdF₂: space group Fm-3m, 3 atoms in the primitive cell, 13.07 Å³ per atom, 6.37 g/cm³", "Neighbours: Cd has 8 F at 2.33 Å [CdF₈ cube]. F has 4 Cd at 2.33 Å. The shortest Cd–Cd distance is 3.81 Å.", "Formation energy: −2.140 eV per atom, from hcp Cd (space group P6_3/mmc) and F₂ molecules.", "Magnetism: no moments survive from a start with parallel spins.", "Band gap (MS2): 3.32 eV, indirect, from W to Γ. The least direct gap is 3.79 eV, at Γ."]}, "run_times": {"this_calculation": ["VASP, MS2 single point, 2 runs (3 atoms): 22 s (8×8×8 k-mesh) and 30 s (5×5×5 k-mesh, spin-polarised, light settings) on 4 vCPUs (AMD EPYC).", "The learned potential PET-OMat, finite-difference Hessian to precondition DFT's relaxation (3 atoms): 10 s on 4 vCPUs (AMD EPYC).", "VASP, MS2 relaxation (3 atoms, 5×5×5 k-mesh, 3 steps): 53 s on 4 vCPUs (AMD EPYC).", "VASP, MS2 single point with band energies (3 atoms, 6×6×6 k-mesh, bands at 83 k-points): 74 s on 4 vCPUs (AMD EPYC).", "Together these used 13 vCPU-minutes."]}}